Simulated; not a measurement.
{"formula": "RbH", "space_group": "Fm-3m", "property": "point defect", "of": {"defect": "Ba on Rb's site"}, "method": {"name": "HSE06 supercell at one k-point, with the atoms held where r²SCAN+rVV10 left them after a search in PBEsol, and corrected for its size", "program": "VASP 6.6.1, with our DFT code for the band gap and the permittivities, and pydefect 0.10.1 for the correction"}, "notes": ["Charges from +1 to −1 were calculated, in a supercell of 54 atoms whose images lie 12.6 Å apart. There, at one mean-value k-point, away from Γ, VASP relaxed ten defect structures with PBEsol, and then, with r²SCAN+rVV10, the best at each charge that the defect held. A relaxation stops, often at its first step in the second functional, once it is predicted to gain under 4 meV more in the first or 8 meV in the second, and that gain is counted. One that runs out of steps may have up to 50 meV left. The size correction (after Kumagai and Oba) uses a static permittivity of 7.2.", "Only the nearest neighbours are listed, so longer bonds may be left out.", "The remaining notes are on the crystal's structure and ground state.", "The gap in r²SCAN+rVV10 is typically 20 to 30% too narrow, by our tests."], "caution": "Some of these results are doubtful; see the notes after them.", "values": {"host_band_gap_eV": 3.9, "stable_charges": [1, 0], "further_charges_may_be_stable": true, "transition_levels": [{"charges": "+1/0", "above_valence_band_eV": null, "below_conduction_band_eV": null}]}, "structure": {"cell": {"a": 5.948}, "sites": [["Rb", "4a", 0, 0, 0], ["H", "4b", 0.5, 0.5, 0.5]], "relaxed_in": "r²SCAN+rVV10", "starting_structure": "a measured one, of the deuterated compound, from the Crystallography Open Database"}, "ground_state": {"method": "r²SCAN+rVV10", "program": "our DFT code", "energy_above_hull_meV_per_atom": 0, "magnetic_order": "none"}, "notes_on_the_results": {"notes": ["VASP then ran HSE06 on three of the defect's structures and on the perfect cell, with the atoms held. Those are the states that were stable in r²SCAN or might become so, and the hybrid hasn't tested any other charge. The valence-band top is the perfect cell's highest level, moved by r²SCAN's step from its k-point to the true top, and the gap of 3.9 eV is HSE06's by our DFT code.", "As the Fermi level rises through the gap, the defect's charge goes from +1 to 0. (+1/0) isn't settled: at a charge of 0, the study in r²SCAN, with self-interaction taken out, traps its electron, and the hybrid binds it less than that study does, and by under 0.6 eV if at all, on a structure from that study. It isn't known whether the defect can turn negative.", "Counting from the valence-band top, the study from r²SCAN+rVV10's energies, in the same gap, has (+1/0) at 2.99 eV. That study's energy at a charge of 0 isn't plain r²SCAN's, whose self-interaction tends to spread a carrier. The trapped electron's energy is taken from its orbital, as calculated in the same structure without that carrier. Not all of that study's levels are settled.", "At a charge of +1, it has 6 H at 2.71 Å, where Rb had 6 H at 2.97 Å.", "With self-interaction taken out, the study in r²SCAN traps an electron 0.91 eV from the conduction-band bottom, at a charge of 0. Methods can differ by half an eV or more on such a carrier, even on one structure.", "At a charge of −1 the extra electrons spread widely from each of the search's usual starting structures that settled in PBEsol, whose conduction band lies too low. So three distorted starting structures were relaxed again at a k-point where that band lies 0.61 eV higher. None gave a settled structure with those electrons localised in the gap. A DX centre isn't ruled out.", "These further numbers aren't settled. A state at a charge of 0 isn't counted, since a carrier is bound less than in r²SCAN with its self-interaction taken out. If it is counted, then by HSE06's own states, at +1 and 0, (+1/0) lies 0.42 eV below the conduction-band bottom.", "No starting structure put a second electron into the first one's distortion, so a state with two may lie lower than any here, which would deepen its level or add one.", "HSE06 often makes so wide a gap too narrow, by a few tenths of an eV or, in the widest, by over 2 eV, so levels may lie further from one edge or both than is given, and one just inside the true gap may be missed.", "The remaining notes are on the crystal's structure and ground state.", "Learned potentials relaxed some other structures of this formula and put them higher, and DFT didn't calculate them, so one may still be lower."], "on_the_method": {"known_error": "Twenty donors' levels were 0.13 eV from measured ones on average, but the eight deeper than 0.1 eV were 0.3 off and the worst 1.2."}}, "run_times": {"this_property": ["Our DFT code, r²SCAN single point, 2 runs (2 atoms): 3 s (6×6×6 k-mesh) and 4 s (9×9×9 k-mesh) on 4 vCPUs (AMD EPYC).", "Our DFT code, r²SCAN single point with band energies, 2 runs (2 atoms, 6×6×6 k-mesh): 4 s (bands at 47 k-points) and 4 s (bands at 3 k-points) on 4 vCPUs.", "Our DFT code, HSE06 single point with band energies (2 atoms, 5×5×5 k-mesh, bands at 1 k-point): 5 s on 16 vCPUs (AMD EPYC).", "Our DFT code, r²SCAN single point with band energies (2 atoms, 7×7×7 k-mesh, bands at 4 k-points): 4 s on 4 vCPUs (AMD EPYC).", "Our DFT code, r²SCAN DFPT Γ-point phonons, permittivity and Born charges with their ground state (2 atoms, 6×6×6 k-mesh, further k-points of its own for the field's response): 8 s on 4 vCPUs (AMD EPYC).", "pydefect, finite-size charge corrections, 15 runs: 2 to 3 s each on 4 vCPUs, summing to 37 s.", "Its runs, timed or not, include those on the perfect crystal, and the semilocal search for the defect's structures."]}}